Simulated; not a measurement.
{"formula": "PrCd", "space_group": "Pm-3m", "property": "relaxed structure and formation energy", "method": {"name": "r²SCAN", "program": "our DFT code", "known_error": "On compounds of trivalent lanthanides with 4f in the core in our tests, it missed measured volumes by 1.5% and five formation enthalpies by 0.1 eV per atom on average. Its competing phases and elements may have used one too. Put on one zero, their energies agreed within 0.13 meV per atom in nine of ten, but about one magnetic run in fifty ended in another state."}, "notes": ["A learned potential took the relaxation's first steps, and DFT finished it. No distortion of lower symmetry was looked for, except any that an order of spins or orbitals brings, so the crystal may be unstable against one.", "The hull is built from a list of measured and predicted phases of these elements, in the same method. Most of those were relaxed by a learned potential and then loosely by DFT, which in a few left the potential's cell as it was.", "The states at the Fermi level are averaged over about 0.1 eV.", "The formation energy is relative to double hcp Pr and hcp Cd.", "Pr is calculated as trivalent, with its 4f electrons held in the core, so their moment and levels are left out. Its PAW file is pslibrary's, regenerated with an added f projector that was set by agreement with VASP.", "Holding 4f in the core leaves false steps in formation energy from one lanthanide to the next. The energy above the hull mostly cancels these steps. A frozen 4f shell overstates the lanthanides' contraction. In our r²SCAN tests against measured cells, insulators' volumes were typically 2% too large with Pr or Nd and 1 to 2% too small with Dy to Tm, against 0.5% too large with Y, La or Lu."], "caution": "Some of these results are doubtful; see the notes after them.", "structure": {"cell": {"a": 3.871}, "sites": [["Pr", "1a", 0, 0, 0], ["Cd", "1b", 0.5, 0.5, 0.5]], "relaxed_in": "r²SCAN", "before_relaxation": {"source": "a measured one from the Crystallography Open Database", "space_group": "Pm-3m", "cell": {"a": 3.82}, "sites": [["Pr", "1a", 0, 0, 0], ["Cd", "1b", 0.5, 0.5, 0.5]]}}, "values": {"formation_energy_eV_per_atom": -0.374, "energy_above_hull_meV_per_atom": 0, "band_gap_eV": 0.0, "states_at_fermi_level_per_eV_per_atom": 0.88, "unenhanced_sommerfeld_coefficient_mJ_per_K2_per_mol_of_atoms": 2.08, "density_g_per_cm3": 7.25, "volume_Å3_per_atom": 29.0, "magnetic_order_without_4f_moments": "ferromagnetic", "kind_of_order_is_decided_in_this_method": true, "net_moment_without_4f_moments_μB_per_formula_unit": 0.51, "dimensions_of_bonding": 3, "is_polar": false, "nearest_neighbours_Å": {"Pr–Cd": 3.35}, "neighbours": {"Pr": "8 Cd at 3.35 Å and 6 Pr at 3.87 Å", "Cd": "8 Pr at 3.35 Å [cube]"}, "shortest_distances_of_other_pairs_Å": {"Cd–Cd": 3.87}, "lowest_mixture_of_other_formulas": [{"formula": "Pr3Cd2", "space_group": "P4/mmm", "share_of_atoms": 0.625, "formation_energy_eV_per_atom": -0.293, "structure_is_from": "Alexandria"}, {"formula": "PrCd2", "space_group": "P6/mmm", "share_of_atoms": 0.375, "formation_energy_eV_per_atom": -0.4, "structure_is_from": "the Materials Project"}], "energy_above_that_mixture_meV_per_atom": -40}, "measured": ["Measured at an unlisted temperature: a = 3.820 Å (Wyckoff, Crystal Structures, volume 1, 1963; COD 9008812). The relaxed volume is 4.1% larger.", "The measured melting point is 1276 K, by differential thermal analysis (Reichmann et al., PLoS One, 2014).", "Measured: volume 27.87 Å³/atom (diffraction)."], "notes_on_the_results": {"notes": ["Its only moments lie outside the 4f shells of Pr. The real crystal's order would be set by the 4f moments, which are left out.", "No other structure of this formula was found to lie lower.", "The relaxed crystal is itself among the listed phases, one from the Materials Project, and the Materials Project or the COD lists a sample in its space group.", "DFT often gives a metal weak moments, outside its 4f shells, that the real one lacks, so this one's may not be real."]}, "run_times": {"relaxation_and_ground_state": ["Our DFT code, r²SCAN single point, 8 runs: from 5 s (2 atoms, 1,372 k-points, light settings) to 9 s (4 atoms, 686 k-points, spin-polarised, light settings) on 4 vCPUs (AMD EPYC), summing to 52 s.", "Our DFT code, r²SCAN single point (8 atoms, 432 k-points, spin-polarised, light settings): 13 s on 16 vCPUs (AMD EPYC).", "Our DFT code, r²SCAN relaxation, 3 runs (2 atoms, 4 steps): from 9 s (1,458 k-points, spin-polarised) to 15 s (3,456 k-points, spin-polarised) on 4 vCPUs (AMD EPYC), summing to 34 s.", "Our DFT code, r²SCAN single point with band energies (2 atoms, 3,456 k-points, bands at 140 k-points, spin-polarised): 16 s on 4 vCPUs (AMD EPYC).", "Together these used 10 vCPU-minutes."]}}